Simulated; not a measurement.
{"reaction": "AlCl2(NEtMe) → AlCl(NEtMe) + Cl", "what": "Loss of Cl from dichloro(ethylmethylamido)aluminium as a radical, in the gas", "ligands": {"NEtMe": "ethylmethylamido"}, "about": "Each species is calculated as one uncharged molecule in vacuum, in its lowest form found, whatever its form in a real solid, liquid or vapour. Molecules are chosen to fill series, and some have never been made.", "series": ["Loss of Cl from MCl2(NEtMe) as a radical, in the gas", "Loss of X from Al(NEtMe)X2 as a radical, in the gas", "Loss of Cl from AlCl2Z as a radical, in the gas"], "method": {"program": "The DFT code, in Gaussian basis sets, with all electrons and scalar relativity (X2C).", "structures": "Shapes, conformers and spins were searched with the learned potential OrbMol-v2. The lowest few of each spin were then relaxed in PBE0-D3(BJ), which also gave the harmonic vibrations. That used x2c-TZVPPall on C and H, and the energies' basis on other atoms.", "energies": "Single points on those structures, each with a search for lower electronic states, in x2c-TZVPPall (quadruple zeta from K on) with added diffuse functions, and with no counterpoise correction. Open shells are unrestricted, and so is a singlet where that lowers it. Each species has the spin that is lowest in ωB97M-V, which is the main method. ωB97M(2) is a double hybrid.", "CCSD(T)": "On restricted Hartree–Fock orbitals, in x2c-TZVPPall, plus MP2's change on going to x2c-QZVPPall with added diffuse functions. Hf to Hg instead have cc-pwCVTZ-PP and cc-pwCVQZ-PP, with core potentials. The valence is correlated, with any shells just under it, and the rest is frozen. It isn't extrapolated to a complete basis.", "thermal_terms": "An ideal gas at 1 bar, of rigid rotors with PBE0-D3(BJ)'s unscaled harmonic vibrations. The entropy of modes under about 100 cm⁻¹ is damped by Grimme's formula. Only one conformer counts, so entropies and free energies of floppy molecules are rough. All the methods share these terms, and the spin–orbit shift.", "charges_and_bond_orders": "Intrinsic charges and spin populations come from the DFT code's own form of intrinsic atomic orbitals, and bond orders are Wiberg–Mayer indices in similar orbitals.", "spin_orbit_coupling": "Only degenerate radicals' first-order lowering is counted, from their PBE0 orbitals, or for a free atom from the DFT code's built-in PBE atom."}, "check_against_measurements": "This reaction counts as unchecked, as the check had too few cases like it. On 36 measured main-group bond enthalpies (nearly all to H, halogens or alkyls, and none of them to Ga or In), ωB97M-V is off by a mean of 10 kJ/mol (3.1%), and passes the marks that were set beforehand.", "check_of_the_search": "Of 139 random reactions that were searched again, with 2.5 times the effort and other random starts, 0 of 263 species and 2 of 32 saddles came out over 4 kJ/mol lower. The largest fall in a barrier was 41 kJ/mol (13%). The reaction enthalpies moved by a mean of 0.1 kJ/mol (0.04%). That leaves out 1 whose repeat hadn't ended.", "products_less_reactants": {"enthalpy_at_298_K_kJ_per_mol": {"ωB97M-V": 505.4, "PBE0-D3(BJ)": 481.1, "r²SCAN-D4": 484.1, "ωB97M(2)": 494.5, "CCSD(T)": 492.9}, "agreement": "The 5 values agree on its sign. They span 24 kJ/mol, or 5% of ωB97M-V's.", "its_parts_kJ_per_mol": {"ωB97M-V electronic energy": 513.3, "spin–orbit shift": -3.7, "PBE0-D3(BJ) zero-point energy": -6.4, "heating to 298 K": 2.2}, "PBE0-D3(BJ)_entropy_at_298_K_J_per_mol_K": 130, "ωB97M-V_Gibbs_energy_at_1_bar_kJ_per_mol": {"298 K": 467, "500 K": 440, "700 K": 412}, "D3(BJ)_dispersion's_part_of_PBE0's_value_kJ_per_mol": 5.5}, "the_broken_bond_in_PBE0-D3(BJ)": {"ligand": "Cl", "distances_Å": {"Al–Cl": 2.085}, "bond_order": 0.94, "relaxed_force_constant_N_per_m": 265, "ligand's_intrinsic_charge_e": -0.37, "ligand's_Bader_charge_e": -0.82, "electronic_energy_to_part_the_unrelaxed_fragments_kJ_per_mol": 491, "their_relaxation_afterwards_kJ_per_mol": {"the rest": -3, "the ligand": 0}}, "ceilings_on_the_rate": {"method": "A rough ceiling, as no path was searched: the equilibrium constant, times the rate at which the two products would rejoin if every collision of hard spheres 5 Å across did so, and at most kT/h. A barrier to rejoining, a change of spin or the need to line up makes the real rate lower, perhaps by powers of ten. It's the forward rate alone, in the high-pressure limit, so a small molecule at a reactor's pressure can be far slower, and a surface far faster. The rates aren't checked against measurements, and an error of 10 kJ/mol changes one 8-fold at 300 °C. The methods share their entropies, whose error can be tenfold too, and isn't in the spread.", "200 °C": {"log10_of_the_rate_per_s": {"ωB97M-V": -39.1, "PBE0-D3(BJ)": -36.4, "r²SCAN-D4": -36.7, "ωB97M(2)": -37.9, "CCSD(T)": -37.7}, "spread_across_methods_in_powers_of_ten": 2.7, "in_ωB97M-V": {"set_by": "the products' parting", "ΔH_kJ_per_mol": 506, "log10_of_the_prefactor_of_exp(−ΔH/RT)_per_s": 16.7}}, "300 °C": {"log10_of_the_rate_per_s": {"ωB97M-V": -29.3, "PBE0-D3(BJ)": -27.1, "r²SCAN-D4": -27.4, "ωB97M(2)": -28.3, "CCSD(T)": -28.2}, "spread_across_methods_in_powers_of_ten": 2.2, "in_ωB97M-V": {"set_by": "the products' parting", "ΔH_kJ_per_mol": 506, "log10_of_the_prefactor_of_exp(−ΔH/RT)_per_s": 16.7}}, "400 °C": {"log10_of_the_rate_per_s": {"ωB97M-V": -22.5, "PBE0-D3(BJ)": -20.6, "r²SCAN-D4": -20.8, "ωB97M(2)": -21.6, "CCSD(T)": -21.5}, "spread_across_methods_in_powers_of_ten": 1.9, "in_ωB97M-V": {"set_by": "the products' parting", "ΔH_kJ_per_mol": 505, "log10_of_the_prefactor_of_exp(−ΔH/RT)_per_s": 16.7}}}, "species": [{"species": "AlCl2(NEtMe)", "name": "dichloro(ethylmethylamido)aluminium", "formula": "C3H8AlCl2N", "spin": "singlet", "starts_relaxed": {"by the learned potential": 32, "by DFT, until clearly higher": 1}, "in_PBE0-D3(BJ)": {"bonds_to_the_centre": [{"ligand": "Cl", "count": 2, "distances_Å": {"Al–Cl": 2.085}, "bond_order": 0.94, "relaxed_force_constant_N_per_m": 265, "ligand's_intrinsic_charge_e": -0.37}, {"ligand": "NEtMe", "count": 1, "distances_Å": {"Al–N": 1.752}, "bond_order": 0.91, "relaxed_force_constant_N_per_m": 421, "ligand's_intrinsic_charge_e": -0.35}], "angles_degrees": {"Cl–Al–Cl": [119], "Cl–Al–N": [120]}, "centre's_charge_e": {"intrinsic": 1.08, "Bader": 2.4}, "dipole_moment_D": 2.38, "highest_filled_level_eV": -6.84, "orbital_gap_eV": 6.0, "zero_point_energy_kJ_per_mol": 300.5, "entropy_at_298_K_J_per_mol_K": 417, "strongest_harmonic_infrared_bands_[cm⁻¹,km/mol]": [[610, 177], [699, 56], [1051, 106], [1217, 84], [3000, 128]], "atoms_Å": "Al 0.000 0.000 0.000; Cl -1.113 1.007 -1.447; Cl 0.095 0.775 1.933; C 3.128 -2.164 0.328; C 1.629 -2.226 0.569; N 0.841 -1.484 -0.399; C 0.817 -2.075 -1.720; H 3.402 -2.584 -0.641; H 3.660 -2.730 1.095; H 3.479 -1.130 0.362; H 1.413 -1.839 1.568; H 1.300 -3.275 0.566; H 0.459 -3.112 -1.676; H 1.806 -2.085 -2.190; H 0.148 -1.519 -2.378"}}, {"species": "AlCl(NEtMe)", "name": "chloro(ethylmethylamido)aluminium", "formula": "C3H8AlClN", "spin": "doublet", "⟨S²⟩_in_ωB97M-V": 0.751, "starts_relaxed": {"by the learned potential": 32, "by DFT, until clearly higher": 3}, "in_PBE0-D3(BJ)": {"bonds_to_the_centre": [{"ligand": "Cl", "count": 1, "distances_Å": {"Al–Cl": 2.124}, "bond_order": 0.96, "relaxed_force_constant_N_per_m": 219, "ligand's_intrinsic_charge_e": -0.38}, {"ligand": "NEtMe", "count": 1, "distances_Å": {"Al–N": 1.78}, "bond_order": 0.97, "relaxed_force_constant_N_per_m": 365, "ligand's_intrinsic_charge_e": -0.32}], "angles_degrees": {"Cl–Al–N": [116]}, "centre's_charge_e": {"intrinsic": 0.7, "Bader": 1.61}, "centre's_intrinsic_spin_population": 0.87, "dipole_moment_D": 2.72, "highest_filled_level_eV": -5.93, "orbital_gap_eV": 3.43, "zero_point_energy_kJ_per_mol": 294.1, "entropy_at_298_K_J_per_mol_K": 382, "strongest_harmonic_infrared_bands_[cm⁻¹,km/mol]": [[498, 86], [1186, 67], [1278, 66], [2975, 61], [2992, 146]], "atoms_Å": "Al 0.000 0.000 0.000; Cl 1.925 -0.086 -0.893; C -2.528 -0.054 1.757; C -1.291 -0.478 2.517; N -0.087 -0.462 1.717; C 1.073 -0.874 2.478; H -2.721 -0.715 0.908; H -3.404 -0.084 2.407; H -2.432 0.967 1.377; H -1.159 0.178 3.390; H -1.445 -1.489 2.923; H 1.971 -0.855 1.861; H 1.239 -0.211 3.337; H 0.951 -1.893 2.867"}}, {"species": "Cl", "name": "chlorine atom", "formula": "Cl", "smiles": "[Cl]", "spin": "doublet", "⟨S²⟩_in_ωB97M-V": 0.752}], "run_times": ["search over shapes, conformers and spins, with the learned potential OrbMol-v2, 2 runs (14 to 15 atoms): 72 to 100 s each on 4 vCPUs (AMD EPYC).", "PBE0-D3(BJ) relaxations and vibrations, in the DFT code (15 atoms): 92 s on 8 vCPUs (AMD EPYC).", "single points in four functionals, with PBE0's charges and bond orders, in the DFT code (15 atoms): 61 s on 8 vCPUs (AMD EPYC).", "PBE0-D3(BJ) relaxations and vibrations, in the DFT code, 2 runs (1 to 14 atoms): 5 to 298 s each on 4 vCPUs (AMD EPYC, Intel Xeon).", "single points in four functionals, with PBE0's charges and bond orders, in the DFT code, 2 runs (1 to 14 atoms): 7 to 98 s each on 4 vCPUs (AMD EPYC, Intel Xeon).", "CCSD(T) in a triple-zeta basis, and MP2 in a quadruple-zeta one, in the DFT code, 2 runs (14 to 15 atoms): 223 to 306 s each on 16 vCPUs (AMD EPYC, Intel Xeon).", "CCSD(T) in a triple-zeta basis, and MP2 in a quadruple-zeta one, in the DFT code (1 atoms): 4 s on 4 vCPUs (AMD EPYC).", "PBE0-D3(BJ) single points of the two unrelaxed fragments, in the DFT code (14 atoms): 6 s on 4 vCPUs (AMD EPYC)."]}